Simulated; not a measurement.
{"formula": "K2NpSbSe4", "space_group": "P2/m", "property": "Bader charges", "method": {"name": "r²SCAN+rVV10, with Bader's analysis of the density", "program": "our DFT code", "known_error": "In our tests on over 100 crystals, our DFT code's and VASP's mean charges of an element differed by 0.01 e in the median, and by about 0.3 e at most, in perchlorates, where our DFT code's match a calculation with all the electrons."}, "notes": ["Sites are numbered by element in the order of the structure's list, and are given only where an element's atoms differ by 0.05 e or more.", "A Bader charge is not an oxidation state: in a salt it's usually smaller, and in an alloy it also counts how the atoms share the space.", "Our own script averages the atoms' charges, and gives any maximum of the density on a bond between two like atoms of a non-metal or metalloid to those atoms.", "The values leave out spin–orbit coupling.", "The remaining notes are on the crystal's structure and ground state.", "A partly filled 5f shell has several states in r²SCAN, and a calculation can end in one that is up to 0.1 eV per atom above the lowest, with another gap and another ranking of the magnetic orders.", "The ground state's moments on neptunium are the spins alone, without the orbital moments that spin–orbit coupling brings. The real moments on neptunium, and their order, may be quite different, or they may vanish.", "r²SCAN puts the filled 5f levels of neptunium too high and the empty ones too low, so the real gap may be much wider than r²SCAN's.", "The ground state leaves out spin–orbit coupling, which may narrow its gap.", "r²SCAN+rVV10 can choose the wrong magnetic order, or give one to a crystal that really has none."], "caution": "The crystal's structure or ground state is in some doubt; see the notes after the results.", "values": {"mean_charges_e": {"K": 0.79, "Np": 1.79, "Sb": 1.08, "Se": -1.11}, "charges_of_unlike_sites_e": {"Se1": -1.17, "Se2": -1.05}, "mean_basin_volumes_Å3": {"K": 21.5, "Np": 22.4, "Sb": 22.8, "Se": 37.2}}, "structure": {"cell": {"a": 7.396, "b": 4.245, "c": 7.936, "beta": 107.95}, "sites": [["K", "1a", 0, 0, 0], ["K", "1e", 0.5, 0.5, 0], ["Np", "1f", 0, 0.5, 0.5], ["Sb", "1g", 0.5, 0, 0.5], ["Se", "2m", 0.2414, 0, 0.711], ["Se", "2n", 0.2668, 0.5, 0.2891]], "relaxed_in": "r²SCAN+rVV10", "starting_structure": "a calculated one from the Alexandria database"}, "ground_state": {"method": "r²SCAN+rVV10", "program": "our DFT code", "energy_above_hull_meV_per_atom": 13, "magnetic_order": "ferromagnetic", "kind_of_order_is_decided_in_this_method": false}, "notes_on_the_results": {"notes": ["The remaining notes are on the crystal's structure and ground state.", "The magnetic order is undecided, since the states that were compared may fill their orbitals differently."]}, "run_times": {"this_property": ["Our DFT code, r²SCAN+rVV10 single point with Bader charges (8 atoms, 168 k-points, spin-polarised): 6.3 min on 16 vCPUs (Intel Xeon)."]}}